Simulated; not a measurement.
{"formula": "TaV2InC2", "space_group": "P6_3/mmc", "property": "magnetic moments under pressure", "method": {"name": "r²SCAN, from cells of slightly less and more volume with the shape and atoms relaxed, at 0 K", "program": "dft", "known_error": "In our tests of r²SCAN on three strongly magnetic metals, the net moment's fall with pressure was within 12% of the measured one in two of them, but three times too small in YFe₂, and in 29 crystals whose d ln m/d ln V was 1 or more, another meta-GGA found no magnetic order in half, and typically differed by a factor of two in the rest."}, "notes": ["The values leave out spin–orbit coupling.", "The remaining notes are on the crystal's structure and ground state.", "r²SCAN can give a metal moments that are too large, or that the real one lacks, and can choose the wrong order."], "caution": "The crystal's structure or ground state is in some doubt; see the notes after the results.", "structure": {"cell": {"a": 3.062, "c": 18.781}, "sites": [["Ta", "2a", 0, 0, 0], ["V", "4f", "1/3", "2/3", 0.1257], ["In", "2b", 0, 0, 0.25], ["C", "4f", "1/3", "2/3", 0.5722]], "relaxed_in": "r²SCAN", "starting_structure": "a calculated one, made by putting other elements into a structure from the Materials Project or the Crystallography Open Database and relaxing it with the learned potential PET-OMat"}, "values": {"log_moment_slope_with_log_volume": 5.51, "hydrostatic_bulk_modulus_GPa": 180}, "ground_state": {"method": "r²SCAN", "program": "dft", "energy_above_hull_meV_per_atom": 8, "magnetic_order": "antiferromagnetic"}, "notes_on_the_results": {"notes": ["With 2% less and more volume (steps of 0.02 in ln V), and the shape and atoms relaxed, in the same magnetic order, the pressure changes by +3.78 and −3.42 GPa, which is a bulk modulus of 180 GPa. Each 1% of volume changes a by 0.33% and c by 0.34%.", "The integral of the spin density's size, which is 0.30 μB per atom, changes by −11.31% when squeezed and by +10.71% when stretched, so d ln m/d ln V is 5.51.", "The remaining notes are on the crystal's structure and ground state.", "In its magnetic order, a distortion shifts atoms by up to 0.01 Å, which is averaged out in the structure that is given."]}, "run_times": {"this_property": ["r²SCAN relaxation in a fixed cell, 6 runs (24 atoms, 280 k-points, spin-polarised): from 29 s (1 step) to 55 s (4 steps) on 16 vCPUs (AMD EPYC), summing to 4.5 min."]}}